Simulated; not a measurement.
{"molecule": "CuHF", "what": "How fluorohydridocopper ionises, takes up an electron and breaks into ions, in the gas", "formula": "HCuF", "about": "Each species is calculated as one molecule in vacuum, in its lowest form found. Molecules are chosen to fill series, and some have never been made.", "series": ["The ions of MHF, in the gas", "The ions of CuFX, in the gas", "The ions of CuHX, in the gas", "The ions of CuH₂₋ₙFₙ, in the gas", "Ions by the loss of H from MHF, in the gas", "Ions by the loss of X from CuFX, in the gas", "Ions by the loss of H from CuHX, in the gas", "Ions by the loss of F from MHF, in the gas", "Ions by the loss of F from CuFX, in the gas", "Ions by the loss of X from CuHX, in the gas"], "method": {"program": "PySCF 2.15.1, with density fitting. Our own code converges most of its orbitals, by direct minimisation, moves the atoms, and does some of its sums in a faster order.", "structures": "Relaxed in ωB97X-D3(BJ) and def2-TZVP (def2-SVP on C and H past 12 atoms), with core potentials beyond Kr, and with diffuse s and p functions for an anion. Differences of its forces gave the harmonic vibrations. Hirshfeld's charges and spins rest on spherical, spin-restricted Hartree–Fock atoms in their ground configurations, with fractional fillings.", "search": "A neutral's shapes, conformers and spins were searched with the learned potential OrbMol-v2, and then with DFT. Each ion was relaxed in its likely spins, first in def2-SVP, from the neutral's structure, from forms that the potential proposed and, with up to 8 atoms, from stretched and bent ones. It's the lowest form that any start reached, even if its bonds changed. Other isomers weren't searched for, and may lie lower.", "energies": "Differences of single points on those structures, with all electrons and scalar relativity (X2C), in x2c-TZVPPall with diffuse s, p and d functions (on H, x2c-TZVPall with a diffuse s). Each electronic state is the lowest found in ωB97X-D3(BJ), and the other methods start from it. Open shells are unrestricted, and so is a singlet where that was found to lower it. The main method is ωB97M-V, whose VV10 term is added after convergence, and B2GP-PLYP is a double hybrid. Each species has the spin that is lowest in ωB97M-V, unless all three other functionals put another lower. PBE0, and r²SCAN more so, tend to spread a hole or an extra electron too widely, which makes such ions too stable. An anion counts only if it holds its electron, in ωB97M-V and at its own structure, since the energy of one that doesn't depends on the basis.", "CCSD(T)": "On BHandHLYP's determinant of the same state, in x2c-QZVPPall with diffuse s to f functions (on H, x2c-TZVPPall with diffuse s and p). The empty orbitals are cut to the natural ones with fillings over about 10⁻⁴, and MP2 adds the rest. The valence is correlated, with the outer core of groups 1 to 12 and the filled d shell of groups 13 and 14. It isn't extrapolated to a complete basis.", "shared_terms": "Every method's value includes the same spin–orbit shift, from two-component X2C with Boettger's screening, in a split-valence basis, with 30% exact and 70% non-collinear Slater exchange, whose spin part is scaled where a transition metal's spin would otherwise change. In tests that scaling itself lowered a state by up to 0.14 eV (2% of an ionisation energy), and which states had it isn't recorded. The shift can also miss much of a degenerate level's lowering, which matters most in small radicals of heavy metals. Adiabatic values and thresholds are for 0 K, with the same unscaled zero-point energies. Vertical ones have none. An affinity is positive where the anion lies below the neutral.", "neutrals_whose_search_was_refined_in_PBE0-D3(BJ)_in_dft": ["CuF", "CuH"]}, "checks_against_measurements": ["On 24 measured vertical ionisation energies of transition metals' compounds (d⁰ and d¹⁰ halides and oxides, metallocenes and two carbonyls), ωB97M-V is off by a mean of 0.22 eV (2.3%), which passes the limit of 5% that was set beforehand, as do its trends. It had no case like this one, so this counts as unchecked.", "On 23 measured adiabatic ionisation energies of transition metals' compounds (small oxides, carbonyls, Cp compounds and three monofluorides), ωB97M-V is off by a mean of 0.22 eV (2.9%), which passes the limit of 5% that was set beforehand, as do its trends. It had no case like this one, so this counts as unchecked.", "On 36 measured adiabatic electron affinities of transition metals' compounds (mostly oxides and carbonyls, with only two halides), ωB97M-V is off by a mean of 0.20 eV (9.8%), which passes the limit of 12% that was set beforehand, as do its trends. It had no case like this one, so this counts as unchecked.", "On 14 measured vertical detachment energies (two thirds of them of metal halides' closed-shell anions), ωB97M-V is off by a mean of 0.13 eV (2.7%), but that is too few to judge. It gave no value for 1 more. Its mean signed error is -2.0%, and its largest is 0.22 eV. Its differences between related molecules are 17% off, and 5 of the 5 that are clearly not zero have the right sign. The other methods' mean errors are PBE0-D3(BJ) 11.1% on 14, r²SCAN-D4 15.0% on 14, B2GP-PLYP-D3(BJ) 5.4% on 14, CCSD(T) 1.2% on 14.", "On 16 measured thresholds of dissociative ionisation (of halomethanes, three hydrides and three carbonyls), ωB97M-V is off by a mean of 0.25 eV (2.1%), which passes the limit of 3% that was set beforehand, as do its trends. It had no case like this one, so this counts as unchecked.", "Vertical affinities and the other thresholds have no check of their own."], "check_of_the_search": "120 of these molecules, of up to 25 atoms, were drawn at random and calculated again from other starts, with twice the search. Of 63 main-group ones, 59 kept their ionisation energies and adiabatic affinity within 0.05 eV (about 0.5% of an ionisation energy), and in 1 a value changed by over 0.2 eV or only one search found the ion. Of 57 with a transition metal, 54 kept their ionisation energies and adiabatic affinity within 0.05 eV (about 0.5% of an ionisation energy), and in none a value changed by over 0.2 eV or only one search found the ion.", "check_in_a_second_code": "Psi4 1.11 repeated ωB97M-V's single points for 56 small molecules drawn at random, from its own first guess and with no search for the electronic state. Of 99 adiabatic ionisation energies and affinities, 88 agree within 0.02 eV (about 0.2% of an ionisation energy, or 1% of an affinity), and 9 differ by over 0.1 eV. In 8 of those Psi4's total energies are the higher, as they would be if it stopped in a higher state. The median difference is 0.3 meV. ", "ionisation": {"vertical_ionisation_energy": {"eV": {"ωB97M-V": 12.13, "PBE0-D3(BJ)": 11.98, "r²SCAN-D4": 11.73, "B2GP-PLYP-D3(BJ)": 11.77, "CCSD(T)": 12.31}, "agreement": "They agree on its sign, and span 0.58 eV (5% of ωB97M-V's).", "of_which_eV": {"spin–orbit": -0.02}}, "adiabatic_ionisation_energy": {"the_ion_is": "rearranged", "eV": {"ωB97M-V": 7.1, "PBE0-D3(BJ)": 7.26, "r²SCAN-D4": 7.77, "B2GP-PLYP-D3(BJ)": 6.61, "CCSD(T)": 7.0}, "agreement": "They agree on its sign, and span 1.16 eV (16% of ωB97M-V's).", "of_which_eV": {"zero-point": 0.06, "spin–orbit": 0.01}}, "the_ion's_relaxation_from_the_neutral's_structure_in_ωB97M-V_eV": -5.13, "the_orbital_that_is_emptied_in_ωB97M-V": {"percent_on": {"F 2p": 62, "Cu 3d": 37}, "rms_radius_Å": 1.1, "without_that_electron_it_is_a": "triplet"}, "notes": ["CuHF⁺ has 1 stretched or broken Cu–H bond (2.83 Å) and 1 new F–H contact at a bonding distance (0.93 Å).", "A spectrum is unlikely to show the adiabatic value, since that form is so unlike the neutral, and a barrier may lie between them.", "In the search's def2-SVP, the lowest form with the neutral's bonds is a singlet 5.2 eV higher, which may not be a minimum."]}, "attachment": {"vertical_electron_affinity": {"eV": {"ωB97M-V": 2.9, "PBE0-D3(BJ)": 2.82, "r²SCAN-D4": 2.97, "B2GP-PLYP-D3(BJ)": 3.54, "CCSD(T)": 3.07}, "agreement": "They agree on its sign, and span 0.72 eV (25% of ωB97M-V's).", "of_which_eV": {"spin–orbit": -0.01}}, "adiabatic_electron_affinity": {"eV": {"ωB97M-V": 2.96, "PBE0-D3(BJ)": 2.86, "r²SCAN-D4": 2.99, "B2GP-PLYP-D3(BJ)": 3.56, "CCSD(T)": 3.08}, "agreement": "They agree on its sign, and span 0.70 eV (24% of ωB97M-V's).", "of_which_eV": {"zero-point": 0.02, "spin–orbit": -0.01}}, "anion's_vertical_detachment_energy": {"eV": {"ωB97M-V": 3.06, "PBE0-D3(BJ)": 2.97, "r²SCAN-D4": 3.1, "B2GP-PLYP-D3(BJ)": 3.68, "CCSD(T)": 3.22}, "agreement": "They agree on its sign, and span 0.71 eV (23% of ωB97M-V's).", "of_which_eV": {"spin–orbit": -0.01}}, "the_ion's_relaxation_from_the_neutral's_structure_in_ωB97M-V_eV": -0.03, "the_extra_electron's_orbital_in_the_relaxed_anion_in_ωB97M-V": {"percent_on": {"Cu 3d": 60, "Cu 4s": 30, "H 1s": 6}, "rms_radius_Å": 1.2, "without_that_electron_it_is_a": "doublet"}}, "breaking": {"a_threshold_is": "The least energy that an electron has to bring, for two parts at rest in their lowest forms. An ion can appear later than that, since no barrier or rate of breaking is calculated, and attachment happens only at the molecule's resonances, which aren't calculated either. A negative threshold means that the step gives out energy. To break a bond into neutrals or an ion pair, an electron usually has to excite the molecule first, which can take several eV more than the energy given. Only the breaks that are listed were calculated, and another, such as one within a ligand or the loss of H2 or HX, may need less.", "breaks": [{"parts": [{"species": "CuF", "name": "copper monofluoride", "spins": {"CuF": "singlet", "CuF⁺": "doublet", "CuF⁻": "doublet"}, "in_ωB97M-V_eV": {"adiabatic ionisation energy": 10.36, "adiabatic electron affinity": 1.19}}, {"species": "H", "name": "hydrogen atom", "spins": {"H": "doublet", "H⁺": "singlet", "H⁻": "singlet"}, "in_ωB97M-V_eV": {"adiabatic ionisation energy": 13.45, "adiabatic electron affinity": 0.76}}], "thresholds": [{"bond dissociation energy at 0 K": "CuHF → CuF + H", "eV": {"ωB97M-V": 1.89, "PBE0-D3(BJ)": 1.93, "r²SCAN-D4": 2.12, "B2GP-PLYP-D3(BJ)": 1.3, "CCSD(T)": 1.81}, "agreement": "They agree on its sign, and span 0.82 eV (43% of ωB97M-V's).", "of_which_eV": {"zero-point": -0.19, "spin–orbit": 0.01}}, {"dissociative ionisation": "e⁻ + CuHF → CuF⁺ + H + 2 e⁻", "eV": {"ωB97M-V": 12.25, "PBE0-D3(BJ)": 12.2, "r²SCAN-D4": 12.4, "B2GP-PLYP-D3(BJ)": 12.26, "CCSD(T)": 12.35}, "agreement": "They agree on its sign, and span 0.20 eV (2% of ωB97M-V's).", "of_which_eV": {"zero-point": -0.18, "spin–orbit": -0.01}, "dissociation_energy_of_CuHF⁺_into_these_in_ωB97M-V_eV": 5.15}, {"dissociative ionisation": "e⁻ + CuHF → CuF + H⁺ + 2 e⁻", "eV": {"ωB97M-V": 15.35, "PBE0-D3(BJ)": 15.57, "r²SCAN-D4": 15.73, "B2GP-PLYP-D3(BJ)": 14.88, "CCSD(T)": 15.41}, "agreement": "They agree on its sign, and span 0.85 eV (6% of ωB97M-V's).", "of_which_eV": {"zero-point": -0.19, "spin–orbit": 0.01}, "dissociation_energy_of_CuHF⁺_into_these_in_ωB97M-V_eV": 8.24}, {"dissociative attachment": "e⁻ + CuHF → CuF⁻ + H", "eV": {"ωB97M-V": 0.7, "PBE0-D3(BJ)": 0.6, "r²SCAN-D4": 0.61, "B2GP-PLYP-D3(BJ)": 0.05, "CCSD(T)": 0.59}, "agreement": "They leave its sign open, as one is within 0.05 eV of zero, and span 0.65 eV (93% of ωB97M-V's).", "of_which_eV": {"zero-point": -0.2, "spin–orbit": 0.01}, "dissociation_energy_of_CuHF⁻_into_these_in_ωB97M-V_eV": 3.66}, {"dissociative attachment": "e⁻ + CuHF → CuF + H⁻", "eV": {"ωB97M-V": 1.13, "PBE0-D3(BJ)": 1.35, "r²SCAN-D4": 1.45, "B2GP-PLYP-D3(BJ)": 0.79, "CCSD(T)": 1.09}, "agreement": "They agree on its sign, and span 0.66 eV (58% of ωB97M-V's).", "of_which_eV": {"zero-point": -0.19, "spin–orbit": 0.01}, "dissociation_energy_of_CuHF⁻_into_these_in_ωB97M-V_eV": 4.09}, {"ion pair": "e⁻ + CuHF → CuF⁺ + H⁻ + e⁻", "eV": {"ωB97M-V": 11.49, "PBE0-D3(BJ)": 11.62, "r²SCAN-D4": 11.72, "B2GP-PLYP-D3(BJ)": 11.75, "CCSD(T)": 11.63}, "agreement": "They agree on its sign, and span 0.26 eV (2% of ωB97M-V's).", "of_which_eV": {"zero-point": -0.18, "spin–orbit": -0.01}}]}, {"parts": [{"species": "CuH", "name": "copper monohydride", "spins": {"CuH": "singlet", "CuH⁺": "doublet", "CuH⁻": "doublet"}, "in_ωB97M-V_eV": {"adiabatic ionisation energy": 9.38, "adiabatic electron affinity": 0.32}}, {"species": "F", "name": "fluorine atom", "spins": {"F": "doublet", "F⁺": "triplet", "F⁻": "singlet"}, "in_ωB97M-V_eV": {"adiabatic ionisation energy": 17.43, "adiabatic electron affinity": 3.34}}], "thresholds": [{"bond dissociation energy at 0 K": "CuHF → CuH + F", "eV": {"ωB97M-V": 3.34, "PBE0-D3(BJ)": 3.32, "r²SCAN-D4": 3.52, "B2GP-PLYP-D3(BJ)": 2.83, "CCSD(T)": 3.32}, "agreement": "They agree on its sign, and span 0.69 eV (21% of ωB97M-V's).", "of_which_eV": {"zero-point": -0.11, "spin–orbit": 0.01}}, {"dissociative ionisation": "e⁻ + CuHF → CuH⁺ + F + 2 e⁻", "eV": {"ωB97M-V": 12.72, "PBE0-D3(BJ)": 12.69, "r²SCAN-D4": 12.97, "B2GP-PLYP-D3(BJ)": 12.83, "CCSD(T)": 12.81}, "agreement": "They agree on its sign, and span 0.28 eV (2% of ωB97M-V's).", "of_which_eV": {"zero-point": -0.12, "spin–orbit": 0.01}, "dissociation_energy_of_CuHF⁺_into_these_in_ωB97M-V_eV": 5.62}, {"dissociative ionisation": "e⁻ + CuHF → CuH + F⁺ + 2 e⁻", "eV": {"ωB97M-V": 20.77, "PBE0-D3(BJ)": 20.75, "r²SCAN-D4": 21.04, "B2GP-PLYP-D3(BJ)": 20.2, "CCSD(T)": 20.65}, "agreement": "They agree on its sign, and span 0.84 eV (4% of ωB97M-V's).", "of_which_eV": {"zero-point": -0.11, "spin–orbit": 0.01}, "dissociation_energy_of_CuHF⁺_into_these_in_ωB97M-V_eV": 13.67}, {"dissociative attachment": "e⁻ + CuHF → CuH⁻ + F", "eV": {"ωB97M-V": 3.02, "PBE0-D3(BJ)": 2.85, "r²SCAN-D4": 2.94, "B2GP-PLYP-D3(BJ)": 2.47, "CCSD(T)": 2.92}, "agreement": "They agree on its sign, and span 0.55 eV (18% of ωB97M-V's).", "of_which_eV": {"zero-point": -0.13, "spin–orbit": 0.01}, "dissociation_energy_of_CuHF⁻_into_these_in_ωB97M-V_eV": 5.98}, {"dissociative attachment": "e⁻ + CuHF → CuH + F⁻", "eV": {"ωB97M-V": 0.01, "PBE0-D3(BJ)": 0.1, "r²SCAN-D4": 0.23, "B2GP-PLYP-D3(BJ)": -0.52, "CCSD(T)": -0.02}, "agreement": "They disagree on its sign, and span 0.75 eV.", "of_which_eV": {"zero-point": -0.11, "spin–orbit": 0.01}, "dissociation_energy_of_CuHF⁻_into_these_in_ωB97M-V_eV": 2.97}, {"ion pair": "e⁻ + CuHF → CuH⁺ + F⁻ + e⁻", "eV": {"ωB97M-V": 9.39, "PBE0-D3(BJ)": 9.47, "r²SCAN-D4": 9.69, "B2GP-PLYP-D3(BJ)": 9.47, "CCSD(T)": 9.46}, "agreement": "They agree on its sign, and span 0.30 eV (3% of ωB97M-V's).", "of_which_eV": {"zero-point": -0.12, "spin–orbit": 0.01}}]}], "notes": ["In ωB97M-V the lowest dissociative ionisation here is e⁻ + CuHF → CuF⁺ + H + 2 e⁻, at 12.25 eV. It's the lowest in the other methods too.", "In ωB97M-V the lowest dissociative attachment here is e⁻ + CuHF → CuH + F⁻, at 0.01 eV. It's the lowest in the other methods too."]}, "structures": [{"species": "CuHF", "spin": "doublet", "⟨S²⟩_in_ωB97M-V": 0.75, "starts_relaxed": {"by the learned potential": 8, "by DFT": 5}, "in_ωB97X-D3(BJ)": {"parts": [{"part": "Cu", "count": 1, "Hirshfeld_charge_e": 0.66, "Hirshfeld_spin": 0.89}, {"part": "H", "count": 1, "distances_Å": {"Cu–H": 1.481}, "Hirshfeld_charge_e": -0.19, "Hirshfeld_spin": 0.09}, {"part": "F", "count": 1, "distances_Å": {"Cu–F": 1.763}, "Hirshfeld_charge_e": -0.47, "Hirshfeld_spin": 0.03}], "angles_degrees": {"F–Cu–H": [180]}, "zero_point_energy_eV": 0.223, "harmonic_wavenumbers_cm⁻¹": "474 478 634 2012", "atoms_Å": "Cu 0.000 0.000 0.000; H -0.869 -1.146 -0.355; F 1.035 1.363 0.421"}}, {"species": "CuHF⁺", "spin": "singlet", "spins_relaxed": ["singlet", "triplet"], "starts_relaxed": {"by the learned potential": 26, "by DFT": 9}, "in_ωB97X-D3(BJ)": {"parts": [{"part": "Cu", "count": 1, "Hirshfeld_charge_e": 0.81}, {"part": "H", "count": 1, "distances_Å": {"Cu–H": 2.827}, "Hirshfeld_charge_e": 0.3}, {"part": "F", "count": 1, "distances_Å": {"Cu–F": 2.062}, "Hirshfeld_charge_e": -0.11}], "angles_degrees": {"F–Cu–H": [13]}, "zero_point_energy_eV": 0.287, "harmonic_wavenumbers_cm⁻¹": "269 402 3952", "atoms_Å": "Cu 0.000 0.000 0.000; H -2.087 1.660 0.940; F -1.182 1.509 0.758"}}, {"species": "CuHF⁻", "spin": "singlet", "starts_relaxed": {"by the learned potential": 22, "by DFT": 7}, "in_ωB97X-D3(BJ)": {"parts": [{"part": "Cu", "count": 1, "Hirshfeld_charge_e": -0.1}, {"part": "H", "count": 1, "distances_Å": {"Cu–H": 1.519}, "Hirshfeld_charge_e": -0.33}, {"part": "F", "count": 1, "distances_Å": {"Cu–F": 1.855}, "Hirshfeld_charge_e": -0.56}], "angles_degrees": {"F–Cu–H": [180]}, "zero_point_energy_eV": 0.198, "harmonic_wavenumbers_cm⁻¹": "485 492 495 1730", "atoms_Å": "Cu 0.000 0.000 0.000; H -0.937 -1.130 -0.392; F 1.144 1.379 0.479"}}], "run_times": ["search over shapes, conformers and spins, with the learned potential OrbMol-v2 (3 atoms): 9 s on 4 vCPUs (Intel Xeon).", "ωB97X-D3(BJ) relaxations of a neutral species, with its vibrations, and its single points in four functionals and with spin–orbit coupling, and its ions at that structure, its Hartree–Fock orbitals and its dipole in small fields, in PySCF, 5 runs (1 to 3 atoms): 6 to 166 s each on 4 vCPUs (AMD EPYC, Intel Xeon).", "CCSD(T) in a quadruple-zeta basis, in PySCF, 9 runs (2 to 3 atoms): 27 to 134 s each on 8 vCPUs (AMD EPYC, Intel Xeon).", "search over the ions' shapes, conformers and spins, with the learned potential OrbMol-v2 (3 atoms): 19 s on 4 vCPUs (AMD EPYC).", "ωB97X-D3(BJ) relaxations of a cation, with its vibrations, and its single points in four functionals and with spin–orbit coupling, in PySCF, 5 runs (1 to 3 atoms): 4 to 129 s each on 4 vCPUs (AMD EPYC, Intel Xeon).", "ωB97X-D3(BJ) relaxations of an anion, with its vibrations, and its single points in four functionals and with spin–orbit coupling, in PySCF, 5 runs (1 to 3 atoms): 4 to 101 s each on 4 vCPUs (AMD EPYC).", "CCSD(T) in a quadruple-zeta basis, in PySCF, 9 runs (1 to 2 atoms): 4 to 52 s each on 4 vCPUs (AMD EPYC, Intel Xeon)."]}